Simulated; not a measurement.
{"formula": "Ca4TiN4", "space_group": "P-1", "property": "Raman spectrum", "method": {"name": "harmonic modes at Γ, from force constants, Born charges and Raman tensors by perturbation theory in r²SCAN, with Placzek's formula for a powder's areas at 532 nm and 300 K, off resonance", "program": "The DFT code, with our own scripts for the modes, their symmetries and their areas", "known_error": "In our tests on 40 insulators, half of 110 measured Raman lines were met within 1.4%, and nine in ten within 7%; the line of largest area was the one that is measured strongest in 8 of 10 crystals (whose spectra we took from memory), and no efficiency was set against a measured one."}, "notes": ["Strongest means of largest area. Widths aren't calculated, and a narrow line may stand taller.", "Only a few kinds of bond are examined in naming a mode's motion, so it may also stretch others.", "The remaining notes are on the crystal's structure and ground state.", "The gap in r²SCAN is typically 20 to 30% too narrow, by our tests."], "caution": "Some of these results are doubtful; see the notes after them.", "values": {"lines_allowed_by_symmetry": 27, "strongest_line_cm-1": 87, "strongest_line_percent_of_area": 13, "strongest_line_efficiency_1e-9_per_cm_per_sr": 150, "total_efficiency_1e-9_per_cm_per_sr": 1200, "lines": [{"frequency_cm-1": 87, "symmetry": "Ag", "area_percent_of_strongest": 100, "kinetic_energy_and_motion": "Ca 85%"}, {"frequency_cm-1": 140, "symmetry": "Ag", "area_percent_of_strongest": 25, "kinetic_energy_and_motion": "Ca 90%"}, {"frequency_cm-1": 167, "symmetry": "Ag", "area_percent_of_strongest": 45, "kinetic_energy_and_motion": "Ca 67%, Ti 18%, N 15%"}, {"frequency_cm-1": 170, "symmetry": "Ag", "area_percent_of_strongest": 12, "kinetic_energy_and_motion": "Ca 59%, Ti 24%, N 17%"}, {"frequency_cm-1": 181, "symmetry": "Ag", "area_percent_of_strongest": 22, "kinetic_energy_and_motion": "Ca 93%"}, {"frequency_cm-1": 199, "symmetry": "Ag", "area_percent_of_strongest": 42, "kinetic_energy_and_motion": "Ca 59%, Ti 22%, N 20%"}, {"frequency_cm-1": 205, "symmetry": "Ag", "area_percent_of_strongest": 16, "kinetic_energy_and_motion": "Ca 64%, Ti 22%"}, {"frequency_cm-1": 215, "symmetry": "Ag", "area_percent_of_strongest": 17, "kinetic_energy_and_motion": "Ca 85%"}, {"frequency_cm-1": 235, "symmetry": "Ag", "area_percent_of_strongest": 12, "kinetic_energy_and_motion": "Ca 82%, N 16%"}, {"frequency_cm-1": 240, "symmetry": "Ag", "area_percent_of_strongest": 32, "kinetic_energy_and_motion": "Ca 92%"}, {"frequency_cm-1": 260, "symmetry": "Ag", "area_percent_of_strongest": 12, "kinetic_energy_and_motion": "Ca 44%, N 29%, Ti 27%"}, {"frequency_cm-1": 271, "symmetry": "Ag", "area_percent_of_strongest": 8, "kinetic_energy_and_motion": "N 43%, Ca 42%"}, {"frequency_cm-1": 291, "symmetry": "Ag", "area_percent_of_strongest": 4, "kinetic_energy_and_motion": "Ca 68%, N 29%"}, {"frequency_cm-1": 292, "symmetry": "Ag", "area_percent_of_strongest": 6, "kinetic_energy_and_motion": "Ca 53%, N 33%"}, {"frequency_cm-1": 303, "symmetry": "Ag", "area_percent_of_strongest": 12, "kinetic_energy_and_motion": "Ca 68%, N 28%"}, {"frequency_cm-1": 308, "symmetry": "Ag", "area_percent_of_strongest": 45, "kinetic_energy_and_motion": "Ca 72%, N 27%"}, {"frequency_cm-1": 337, "symmetry": "Ag", "area_percent_of_strongest": 6, "kinetic_energy_and_motion": "N 58%, Ca 39%"}, {"frequency_cm-1": 358, "symmetry": "Ag", "area_percent_of_strongest": 32, "kinetic_energy_and_motion": "N 65%, Ca 20%"}, {"frequency_cm-1": 392, "symmetry": "Ag", "area_percent_of_strongest": 87, "kinetic_energy_and_motion": "N 93%; bends TiN₄ groups"}, {"frequency_cm-1": 412, "symmetry": "Ag", "area_percent_of_strongest": 41, "kinetic_energy_and_motion": "N 92%; bends TiN₄ groups"}, {"frequency_cm-1": 419, "symmetry": "Ag", "area_percent_of_strongest": 81, "kinetic_energy_and_motion": "N 91%; bends TiN₄ groups"}, {"frequency_cm-1": 442, "symmetry": "Ag", "area_percent_of_strongest": 14, "kinetic_energy_and_motion": "N 86%; bends TiN₄ groups"}, {"frequency_cm-1": 462, "symmetry": "Ag", "area_percent_of_strongest": 20, "kinetic_energy_and_motion": "N 92%; bends TiN₄ groups"}, {"frequency_cm-1": 546, "symmetry": "Ag", "area_percent_of_strongest": 13, "kinetic_energy_and_motion": "N 70%, Ti 29%; stretches Ti–N antisymmetrically"}, {"frequency_cm-1": 571, "symmetry": "Ag", "area_percent_of_strongest": 17, "kinetic_energy_and_motion": "N 68%, Ti 30%; stretches Ti–N antisymmetrically"}, {"frequency_cm-1": 670, "symmetry": "Ag", "area_percent_of_strongest": 30, "kinetic_energy_and_motion": "N 75%, Ti 24%; stretches Ti–N antisymmetrically"}, {"frequency_cm-1": 708, "symmetry": "Ag", "area_percent_of_strongest": 41, "kinetic_energy_and_motion": "N 99%; stretches Ti–N symmetrically"}], "optical_modes_by_where_symmetry_allows_them": {"Raman": "27Ag", "infrared": "24Au"}, "mean_electronic_permittivity": 5.65}, "structure": {"cell": {"a": 5.972, "b": 6.009, "c": 8.957, "alpha": 71.69, "beta": 79.55, "gamma": 67.97}, "sites": [["Ca", "2i", 0.2287, 0.4204, 0.3231], ["Ca", "2i", 0.2358, 0.9543, 0.1063], ["Ca", "2i", 0.2611, 0.7703, 0.5189], ["Ca", "2i", 0.2706, 0.5191, 0.9274], ["Ti", "2i", 0.284, 0.1523, 0.7435], ["N", "2i", 0.0294, 0.2916, 0.8898], ["N", "2i", 0.1186, 0.1674, 0.5718], ["N", "2i", 0.482, 0.3649, 0.696], ["N", "2i", 0.487, 0.824, 0.8639]], "relaxed_in": "r²SCAN", "starting_structure": "a measured one from the Crystallography Open Database"}, "ground_state": {"method": "r²SCAN", "program": "dft", "energy_above_hull_meV_per_atom": 0, "magnetic_order": "none"}, "notes_on_the_results": {"notes": ["The line at 392 cm⁻¹ is 87% as strong as the strongest, so a small error could make them change places.", "In the vibration at 87 cm⁻¹, with the largest move of an atom taken as 0.1 Å, the first-order changes of length include −0.02 to +0.07 Å for Ca–N (2.38 to 2.57 Å long, and changing most at 2.55).", "For the three strongest lines, the sites with at least 15% of the kinetic energy are: Ca1 (54%) and Ca3 (25%) in the Ag line at 87 cm⁻¹; N2 (25%), N3 (24%), N1 (24%) and N4 (20%) in the Ag line at 392 cm⁻¹; N3 (43%), N1 (22%) and N2 (22%) in the Ag line at 419 cm⁻¹. An element's sites are numbered in the structure's order.", "With a least direct gap of only 2.06 eV in r²SCAN, the Raman strengths are rough, and in our test a gap of 1.2 eV gave ZnO the wrong strongest line. They grow fast as a gap narrows, so any error in the gap shows in them, and a laser of 2.33 eV that is near the real gap, or above it, gives other strengths, by resonance.", "A separate calculation of its harmonic spectrum, by frozen waves, found no imaginary mode at its own wavevectors."]}, "run_times": {"this_property": ["r²SCAN DFPT Γ-point phonons, permittivity and Born charges with their ground state (18 atoms, 60 k-points, further k-points of its own for the field's response): 84 s on 16 vCPUs (AMD EPYC).", "r²SCAN DFPT Raman tensors and χ⁽²⁾ with their ground state (18 atoms, 48 k-points, further k-points of its own for the field's response): 2.6 min on 16 vCPUs (AMD EPYC).", "Together these used 65 vCPU-minutes."]}}